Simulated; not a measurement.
{"formula": "Zr3C", "space_group": "R-3m", "property": "relaxed structure and formation energy", "method": {"name": "r²SCAN", "program": "dft", "known_error": "On alloys and other crystals with few anions or none in our tests, it missed measured formation enthalpies by 0.05 eV per atom and volumes by 1.5% on average. Its competing phases and elements may have used any of our builds. Put on one zero, their energies agreed within 0.13 meV per atom in nine of ten, but about one magnetic run in fifty ended in another state."}, "notes": ["A learned potential took the relaxation's first steps, and DFT finished it. No distortion of lower symmetry was looked for, except any that an order of spins or orbitals brings, so the crystal may be unstable against one.", "In our tests the cohesive energies of 22 transition metals missed by 0.4 eV per atom on average, and a compound carries its elements' errors in proportion.", "The states at the Fermi level are averaged over about 0.1 eV.", "A label such as Zr1 counts that element's sites, in the structure's order.", "The formation energy is relative to ω-Zr (lower in r²SCAN than its usual form) and graphite."], "values": {"formation_energy_eV_per_atom": -0.476, "cohesive_energy_eV_per_atom": 6.65, "band_gap_eV": 0.0, "states_at_fermi_level_per_eV_per_atom": 0.62, "unenhanced_sommerfeld_coefficient_mJ_per_K2_per_mol_of_atoms": 1.45, "density_g_per_cm3": 6.27, "volume_Å3_per_atom": 18.92, "magnetic_order": "antiferromagnetic", "kind_of_order_is_decided_in_this_method": true, "net_moment_μB_per_formula_unit": 0.0, "dimensions_of_bonding": 3, "is_polar": false, "nearest_neighbours_Å": {"Zr–C": 2.3, "Zr–Zr": 3.23}, "neighbours": {"Zr1": "12 Zr (6 at 3.28 and 6 at 3.34 Å) [cuboctahedron]", "Zr2": "3 C at 2.30 Å and 12 Zr (3 at 3.23, 6 at 3.28 and 3 at 3.34 Å)", "C": "6 Zr at 2.30 Å [CZr₆ octahedron]"}, "energy_above_hull_meV_per_atom": null}, "structure": {"cell": {"a": 3.283, "c": 24.319}, "sites": [["Zr", "3a", 0, 0, 0], ["Zr", "6c", 0, 0, 0.2204], ["C", "3b", 0, 0, 0.5]], "relaxed_in": "r²SCAN", "before_relaxation": {"source": "a calculated one from the Alexandria database", "space_group": "R-3m", "cell": {"a": 3.287, "c": 24.233}, "sites": [["Zr", "3a", 0, 0, 0], ["Zr", "6c", 0, 0, 0.221], ["C", "3b", 0, 0, 0.5]]}}, "notes_on_the_results": {"notes": ["The energy above the hull has no value, since the competing phases weren't searched for spins that no one atom holds, which could lower them too. Nor were the elements, so the formation energy may be too low. The crystal's state without spin lies at least 82 meV per atom above the hull, by our list of measured and predicted phases in the same method, and perhaps much more.", "Through its 3 C, Zr2 shares edges with 3 Zr, and corners with 9 Zr (Zr–C–Zr 91 to 180°).", "The spin density's absolute value adds up to 0.85 μB per formula unit, and the moments within atomic spheres, without their signs, to 0.15. Before it's relaxed, this state lies 2.2 meV per atom below the one without spin, and 2.2 on a finer k-mesh. DFT often gives a metal weak moments that the real one lacks, so this one's may not be real."]}, "run_times": {"relaxation_and_ground_state": ["The learned potential PET-MAD, first guess at the structure, which DFT may not use (4 atoms): 11 s on 4 vCPUs (AMD EPYC).", "r²SCAN single point, 23 runs: from 4 s (4 atoms, 512 k-points, light settings) to 5.2 min (4 atoms, 8,192 k-points, spin-polarised) on 4 vCPUs, summing to 14 min.", "r²SCAN relaxation, 4 runs (4 atoms, 5 steps): from 6 s (578 k-points) to 5.5 min (3,200 k-points, spin-polarised) on 4 vCPUs, summing to 7.1 min.", "r²SCAN single point with band energies (4 atoms, 3,200 k-points, bands at 319 k-points, spin-polarised): 95 s on 4 vCPUs (Intel Xeon).", "Together these used 92 vCPU-minutes."]}}